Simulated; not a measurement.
{"formula": "Zr3Ti2Ga3", "space_group": "P6_3/mcm", "property": "dilute substitutional solute", "of": {"solute": "Te"}, "method": {"name": "r²SCAN supercell, relaxed in a fixed cell and corrected for its strain", "program": "dft", "known_error": "In pure non-magnetic metals, plain r²SCAN missed 22 measured heats of solution by 0.13 eV on average and up to 0.5, 32 changes of volume by 0.6 Å³ and up to 3.8, with transition metals' the worst, and 18 bindings with a vacancy by 0.07 eV and up to 0.2, and all three heats at saturation were 0.3 to 0.7 eV too high; no compound was checked; no magnet was checked in this functional."}, "notes": ["One atom of Te took the place of one of Ga or Ti or Zr in a ferromagnetic supercell of 48 atoms that repeats every 9.6 Å, and the atoms were relaxed in the fixed cell. Each of three unlike sites was calculated.", "The remaining notes are on the crystal's structure and ground state.", "r²SCAN can give a metal moments that are too large, or that the real one lacks, and can choose the wrong order."], "caution": "The crystal's structure or ground state is in some doubt; see the notes after the results.", "values": {"replaces": "Ga", "heat_of_solution_from_its_element_eV": -2.45, "chemical_potential_of_the_replaced_atom_for_that_heat_from_its_element_eV": -1.44, "heat_of_solution_at_saturation_eV": -0.41, "change_of_volume_Å3_per_solute_atom": 4.7}, "structure": {"cell": {"a": 7.928, "c": 5.491}, "sites": [["Zr", "6g", 0.2443, 0, 0.25], ["Ti", "4d", "1/3", "2/3", 0], ["Ga", "6g", 0.5999, 0, 0.25]], "relaxed_in": "r²SCAN", "starting_structure": "a measured one from the Crystallography Open Database"}, "ground_state": {"method": "r²SCAN", "program": "dft", "energy_above_hull_meV_per_atom": 0, "magnetic_order": "ferromagnetic", "kind_of_order_is_decided_in_this_method": false}, "notes_on_the_results": {"notes": ["Its heat of solution on Ga is −2.45 eV, counted from trigonal Te (space group P3_121), so dissolving it gives off heat. That is for the growth of the host that favours the solute most, with a chemical potential, counted from the element at 0 K, of −1.44 eV for Ga, in equilibrium with solid ZrTiGa from Alexandria and solid Zr₂Ga from the Materials Project. The heat would be 0.80 eV on Ti and 0.92 eV on Zr, in the growth that favours each. So those differences needn't be site preferences. The Te prefers the site of Ga to that of Ti by 3.35 eV where the host is grown poorest in Ga, and the site of Ga to that of Ti by 2.86 eV where it is poorest in Ti or Zr. At saturation the heat on Ga is −0.41 eV, with chemical potentials, counted from the elements at 0 K, of −1.81 eV for Te and −1.20 eV for Ga, in equilibrium with solid ZrTiGa from Alexandria and solid Zr₂GaTe (structure by analogy). That heat depends on how stable solid ZrTiGa and solid Zr₂GaTe really are, for which only a predicted structure was used. With little or no cost even then, it may dissolve far beyond the dilute limit, or form a compound that isn't listed.", "With the Te on Ga, relaxing moves the nearest atoms: 5 Zr by 0.06 Å outwards on average; 4 Ti by 0.06 Å outwards; 2 Ga by 0.05 Å outwards. The Te stays on the site, and as nearest neighbours has 5 Zr at 2.84 to 3.03 Å, 4 Ti at 2.85 Å and 2 Ga at 3.22 Å. By the cell's stress and the host's bulk modulus, each atom of Te would swell the crystal by 4.7 Å³, or 25% of a mean atom's volume. The Te has next to no moment. It changes the crystal's net moment by −2.10 μB.", "On Ti the Te would change the volume by +5.7 Å³, and has 2 Ti at 2.76 Å and 6 Ga at 3.00 Å. On Zr it would change the volume by +0.0 Å³, and has 5 Ga at 2.86 to 3.35 Å and 6 Zr at 3.20 to 3.32 Å.", "No site between the atoms was calculated. Each cell was relaxed again after the Te had been pushed 0.3 Å off its place, so that no symmetry could hold it. That gained no more than 0.02 eV. A lower form may still have been missed. Zero-point motion and the entropy of vibrations are left out.", "The remaining notes are on the crystal's structure and ground state.", "The magnetic order is undecided, since the lowest states are too close to rank with confidence."]}, "run_times": {"this_property": ["Choice of a supercell: 2 s on 16 vCPUs (AMD EPYC).", "r²SCAN single point, 6 runs (spin-polarised): from 27 s (16 atoms, 588 k-points) to 5.4 min (48 atoms, 196 k-points) on 16 vCPUs (AMD EPYC), summing to 15 min.", "r²SCAN relaxation in a fixed cell, 9 runs (48 atoms, 3×3×3 k-mesh, spin-polarised): from 85 s (3 steps) to 3.3 min (5 steps) on 16 vCPUs (AMD EPYC), summing to 20 min.", "Together these used 9.1 vCPU-hours.", "Its runs, timed or not, include those on the perfect crystal, but not any shared ones behind its elements' energies and its competing phases."]}}